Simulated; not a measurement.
{"formula": "Ba3RhBi", "space_group": "Pm-3m", "property": "electric field gradients and quadrupole couplings", "method": {"name": "r²SCAN+rVV10", "program": "dft", "known_error": "In our tests on 74 crystals, 83 quadrupole couplings of various elements lay typically 10% from the measured ones, and within 25% four times in five, though small ones can be far off."}, "notes": ["The gradients are for atoms at rest. Vzz is the tensor's principal value of largest size. A coupling is the size of eQVzz/h, for the isotope's tabulated quadrupole moment Q (Stone, IAEA, INDC(NDS)-0833, 2021).", "Spin–orbit coupling is left out, which can move the gradients at and beside Bi. In our tests it moved some heavy elements' by next to nothing, and Bi's in Bi₂Se₃ by over half."], "structure": {"cell": {"a": 5.772}, "sites": [["Ba", "3c", 0, 0.5, 0.5], ["Rh", "1b", 0.5, 0.5, 0.5], ["Bi", "1a", 0, 0, 0]], "relaxed_in": "r²SCAN+rVV10", "starting_structure": "a calculated one from the Alexandria database"}, "values": {"sites": {"Ba": {"Vzz_1e21_V_per_m2": 6.55, "asymmetry": 0.0, "Vzz_axis": "along ⟨100⟩ (towards a neighbouring Rh)", "isotope": "137Ba", "quadrupole_coupling_size_MHz": 37.4, "highest_NQR_line_MHz": 18.7}, "Rh": {"Vzz_1e21_V_per_m2": 0.0}, "Bi": {"Vzz_1e21_V_per_m2": 0.0}}}, "ground_state": {"method": "r²SCAN+rVV10", "program": "dft", "energy_above_hull_meV_per_atom": 63, "magnetic_order": "none"}, "notes_on_the_results": {"notes": ["Among the atoms of Ba, Vzz lies along 3 different directions."]}, "run_times": {"this_property": ["r²SCAN+rVV10 single point with electric field gradients, 2 runs (5 atoms): 17 s (11×11×11 k-mesh) and 23 s (2,000 k-points) on 4 vCPUs (Intel Xeon)."]}}